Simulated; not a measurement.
{"formula": "Ca2MgUS6", "space_group": "P2_1/c", "property": "Bader charges", "method": {"name": "r²SCAN, with Bader's analysis of the density", "program": "our DFT code", "known_error": "In our tests on over 100 crystals, our DFT code's and VASP's mean charges of an element differed by 0.01 e in the median, and by about 0.3 e at most, in perchlorates, where our DFT code's match a calculation with all the electrons."}, "notes": ["A Bader charge is not an oxidation state: in a salt it's usually smaller, and in an alloy it also counts how the atoms share the space.", "Our own script averages the atoms' charges, and gives any maximum of the density on a bond between two like atoms of a non-metal or metalloid to those atoms.", "The values leave out spin–orbit coupling.", "The remaining notes are on the crystal's structure and ground state.", "The gap in r²SCAN is typically 20 to 30% too narrow, by our tests.", "With spin–orbit coupling a gap in r²SCAN is usually too narrow, so it needn't be nearer the real one than the gap without."], "values": {"mean_charges_e": {"Ca": 1.55, "Mg": 1.7, "U": 2.19, "S": -1.17}, "mean_basin_volumes_Å3": {"Ca": 13.7, "Mg": 5.7, "U": 17.1, "S": 29.2}}, "structure": {"cell": {"a": 6.579, "b": 7.114, "c": 11.534, "beta": 123.28}, "sites": [["Ca", "4e", 0.2094, 0.0901, 0.7423], ["Mg", "2a", 0, 0, 0], ["U", "2d", 0.5, 0, 0.5], ["S", "4e", 0.1274, 0.1892, 0.4394], ["S", "4e", 0.2538, 0.6947, 0.4339], ["S", "4e", 0.3774, 0.0403, 0.2505]], "relaxed_in": "r²SCAN", "starting_structure": "a calculated one from the Alexandria database"}, "ground_state": {"method": "r²SCAN", "program": "our DFT code", "energy_above_hull_meV_per_atom": 81, "magnetic_order": "none"}, "run_times": {"this_property": ["Our DFT code, r²SCAN single point with Bader charges (20 atoms, 96 k-points): 17 s on 16 vCPUs (Intel Xeon)."]}}